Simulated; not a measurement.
{"formula": "Y3ScMg6", "space_group": "P2_1/m", "property": "magnetic moments under pressure", "method": {"name": "r²SCAN, from cells of slightly less and more volume with the shape and atoms relaxed, at 0 K", "program": "dft", "known_error": "In our tests of r²SCAN on three strongly magnetic metals, the net moment's fall with pressure was within 12% of the measured one in two of them, but three times too small in YFe₂, and in 29 crystals whose d ln m/d ln V was 1 or more, another meta-GGA found no magnetic order in half, and typically differed by a factor of two in the rest."}, "caution": "Some of these results are doubtful; see the notes after them.", "structure": {"cell": {"a": 9.199, "b": 5.215, "c": 11.13, "beta": 105.1}, "sites": [["Y", "2e", 0.0427, 0.25, 0.3984], ["Y", "2e", 0.2518, 0.25, 0.0075], ["Y", "2e", 0.8506, 0.25, 0.7898], ["Sc", "2e", 0.4525, 0.25, 0.5977], ["Mg", "2e", 0.1713, 0.25, 0.706], ["Mg", "2e", 0.367, 0.25, 0.3108], ["Mg", "2e", 0.5442, 0.25, 0.8916], ["Mg", "2e", 0.6449, 0.25, 0.1914], ["Mg", "2e", 0.7298, 0.25, 0.4851], ["Mg", "2e", 0.9408, 0.25, 0.0979]], "relaxed_in": "r²SCAN", "starting_structure": "a calculated one from the Alexandria database"}, "values": {"log_moment_slope_with_log_volume": null, "hydrostatic_bulk_modulus_GPa": 43.7}, "ground_state": {"method": "r²SCAN", "program": "dft", "energy_above_hull_meV_per_atom": 24, "magnetic_order": "ferromagnetic", "kind_of_order_is_decided_in_this_method": false}, "notes_on_the_results": {"notes": ["With 2% less and more volume (steps of 0.02 in ln V), and the shape and atoms relaxed, in the same magnetic order, the pressure changes by +0.91 and −0.84 GPa, which is a bulk modulus of 43.7 GPa. Each 1% of volume changes a by 0.30%, b by 0.35% and c by 0.37%, and the angles too.", "The integral of the spin density's size, which is 0.09 μB per atom, changes by −3.56% when squeezed and by +9.19% when stretched. Those make no single slope, as where the spin state changes. The squeezed side alone gives a d ln m/d ln V of 1.78 and the stretched side 4.59, and neither counts as a result.", "The remaining notes are on the crystal's structure and ground state.", "The magnetic order is undecided, since the lowest states are too close to rank with confidence. DFT often gives a metal weak moments that the real one lacks, so this one's may not be real."]}, "run_times": {"this_property": ["r²SCAN relaxation in a fixed cell, 7 runs (20 atoms, 168 k-points, spin-polarised): from 2.2 min (1 step) to 5.1 min (4 steps) on 16 vCPUs (Intel Xeon), summing to 22 min."]}}